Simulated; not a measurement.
{"formula": "Li5Ce3S8", "space_group": "R-3m", "property": "magnetic ground state among collinear orders", "method": {"name": "r²SCAN", "program": "dft", "known_error": "On compounds of Ce, Yb and the actinides in our tests, it told rightly whether a magnet has a net moment or is an antiferromagnet in 29 of 41, and gave moments to 30 of 43 that have no magnetic order. Its competing phases and elements may have used any of our builds. Put on one zero, their energies agreed within 0.13 meV per atom in nine of ten, but about one magnetic run in fifty ended in another state."}, "notes": ["The moments are spins alone, and a site's is that within a sphere whose radius is about 0.4 of its atom's shortest bond.", "The polarisation is averaged over about 0.1 eV.", "r²SCAN leaves the 4f electron of trivalent Ce at the Fermi level, which can make an insulator a metal. A partly filled 4f shell has several states in r²SCAN, and a calculation can end in one that is up to 0.1 eV per atom above the lowest.", "r²SCAN can give a metal moments that are too large, or that the real one lacks, and can choose the wrong order.", "The moment on Ce is the spin alone, without the orbital moment, which opposes the spin and is usually larger."], "caution": "Some of these results are doubtful; see the notes after them.", "values": {"magnetic_order": "ferromagnetic", "kind_of_order_is_decided_in_this_method": false, "net_moment_μB_per_formula_unit": 1.0, "magnetisation_T": 0.035, "site_moments_μB": {"Ce": 0.39}, "spin_polarisation_at_fermi_level_percent": 100, "whole_band_gap_of_the_insulating_spin_eV": 1.63, "list_of_orders": [{"order": "spins opposed in none of the Ce–Ce pairs at 3.96 Å, all at 6.53 Å and none at 6.86 Å", "energy_meV_per_magnetic_atom": 0.0}, {"order": "parallel spins", "energy_meV_per_magnetic_atom": 0}, {"order": "spins opposed in 2/3 of the Ce–Ce pairs at 3.96 Å, 1/3 at 6.53 Å and 1/3 at 6.86 Å", "energy_meV_per_magnetic_atom": 6.0}, {"order": "spins opposed in 2/3 of the Ce–Ce pairs at 3.96 Å, 1/3 at 6.53 Å and 2/3 at 6.86 Å", "energy_meV_per_magnetic_atom": 6.0}]}, "structure": {"cell": {"a": 7.926, "c": 18.348}, "sites": [["Li", "3a", 0, 0, 0], ["Li", "3b", 0, 0, 0.5], ["Li", "9d", 0.5, 0, 0.5], ["Ce", "9e", 0.5, 0, 0], ["S", "6c", 0, 0, 0.2463], ["S", "18h", 0.1647, 0.8353, 0.5842]], "relaxed_in": "r²SCAN", "starting_structure": "a calculated one from the Alexandria database"}, "ground_state": {"method": "r²SCAN", "program": "dft", "energy_above_hull_meV_per_atom": 39}, "notes_on_the_results": {"notes": ["By their coarse meshes of k-points, the list's energies can be several meV off.", "The magnetic order is undecided, since the lowest states are too close to rank with confidence. One of them has opposed spins and no net moment, and the values are for another.", "This is the lowest state found from seven collinear starts. The list's distances and energies, per Ce, are from rougher runs with fewer k-points, on the structure relaxed from parallel spins. With the full k-points, and relaxed only where that promised a gain, the best other state lies within 0.1 meV per Ce of it. The list leaves out further states, from +6.1 up.", "It is a half-metal, with its gap in the minority spin."]}}